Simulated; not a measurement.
{"material": "amorphous Sn₅₁Zn₁₈In₁₇Ga₁₄ oxide", "nominal_atomic_percent": {"Ga": 5.25, "In": 6.38, "O": 62.48, "Sn": 19.14, "Zn": 6.75}, "how_its_cells_were_made": "The learned potential PET-MAD-S 1.6 cooled 6 melts of about 102 atoms (starting temperature 3400 to 4100 K) at 76 to 89 K/ps, with its pressure corrected to DFT's, to 45% of their starting temperature, and then to 300 K in a few ps. VASP, in r²SCAN+rVV10 without spin, then relaxed each glass's atoms and volume at 0 K. Springs kept the hot anions from pairing. So fast a quench leaves more disorder than a real glass has, and the composition may really crystallise or unmix.", "cell": "Number 2 of 6. One cell's values scatter about the glass's.", "atoms_in_the_cell": {"Ga": 6, "In": 6, "O": 65, "Sn": 20, "Zn": 7}, "structure": {"method": "A learned potential's quench, last relaxed in r²SCAN+rVV10 by our DFT code.", "cubic_cell_side_angstrom": 10.925, "positions_angstrom": {"Ga": [[8.76, 4.35, 2.1], [2.38, 2.68, 5.02], [7.89, 7.94, 6.84], [5.55, 9.37, 2.0], [4.23, 0.49, 7.06], [9.22, 10.42, 8.43]], "In": [[8.99, 6.6, 9.76], [2.98, 9.4, 8.69], [0.06, 8.73, 6.13], [0.76, 1.24, 7.15], [0.25, 1.62, 0.19], [6.31, 1.15, 8.97]], "O": [[9.5, 10.91, 3.69], [5.32, 8.19, 0.5], [1.28, 9.6, 4.6], [7.69, 2.92, 1.37], [5.12, 4.92, 8.47], [0.8, 10.17, 1.63], [4.12, 9.76, 6.07], [0.46, 1.91, 2.24], [2.75, 3.5, 9.59], [0.94, 1.55, 4.95], [7.41, 10.42, 2.18], [6.56, 1.59, 3.78], [1.13, 7.22, 2.27], [2.76, 6.38, 10.73], [4.63, 6.21, 2.53], [2.11, 2.94, 6.79], [2.33, 4.22, 3.97], [7.49, 3.59, 6.33], [3.72, 5.16, 6.18], [9.9, 7.99, 4.34], [4.87, 10.56, 8.72], [3.37, 7.29, 4.84], [9.64, 7.58, 7.29], [10.5, 4.98, 2.28], [10.67, 3.73, 10.22], [10.35, 10.49, 6.99], [7.15, 6.81, 8.74], [8.34, 1.13, 8.58], [7.6, 9.33, 8.06], [5.32, 2.42, 10.44], [7.67, 9.06, 5.32], [7.02, 6.41, 6.2], [4.8, 2.39, 7.45], [10.23, 2.8, 6.89], [4.07, 1.84, 4.91], [9.28, 0.81, 0.86], [1.78, 8.32, 7.36], [0.78, 6.45, 5.56], [5.49, 5.36, 0.24], [10.81, 1.34, 9.12], [7.61, 5.61, 2.79], [6.89, 10.47, 10.36], [2.0, 4.03, 0.95], [0.02, 6.72, 10.44], [6.76, 8.1, 2.8], [7.43, 3.43, 9.08], [4.74, 0.04, 1.28], [2.75, 0.28, 3.12], [2.5, 0.28, 7.71], [4.53, 7.92, 8.72], [9.93, 9.5, 9.97], [9.03, 2.96, 3.49], [9.53, 8.65, 1.7], [7.74, 7.97, 10.9], [2.37, 1.12, 0.14], [8.16, 5.27, 0.35], [2.01, 5.46, 8.19], [9.49, 5.24, 4.91], [9.16, 5.02, 8.19], [5.67, 4.24, 4.57], [4.29, 2.84, 2.16], [6.16, 0.68, 6.48], [3.46, 8.77, 2.31], [5.14, 10.13, 3.75], [2.11, 9.12, 10.62]], "Sn": [[4.06, 5.33, 4.16], [8.52, 9.91, 0.43], [2.79, 10.36, 1.16], [10.82, 6.36, 3.7], [5.97, 2.49, 5.59], [0.39, 8.36, 0.68], [2.48, 6.66, 6.61], [9.46, 2.92, 8.7], [3.26, 9.28, 4.3], [3.49, 3.9, 7.82], [1.36, 5.06, 10.21], [8.29, 1.35, 2.6], [3.49, 2.77, 0.36], [6.57, 6.66, 1.39], [4.69, 1.14, 3.06], [0.61, 0.28, 3.43], [6.68, 3.83, 10.88], [6.2, 8.74, 9.51], [8.47, 9.07, 3.47], [7.0, 5.05, 7.72]], "Zn": [[1.04, 3.7, 2.55], [9.41, 3.27, 5.3], [4.39, 6.28, 9.75], [3.09, 6.94, 1.59], [10.12, 5.76, 6.68], [6.05, 9.96, 5.51], [7.41, 5.37, 4.65]]}}, "density": {"method": "The volume that VASP's r²SCAN+rVV10 gave after the learned potential's quench.", "known_error": "It was 4% from the measured density (root mean square) in 45 oxide glasses and dense films.", "g_per_cm3": 6.34}, "thermal_conductivity": {"method": "Calculated by the harmonic theory of Allen and Feldman, in r²SCAN+rVV10 without spin, by our plane-wave PAW DFT code. That relaxed the cell's atoms again at its volume, to 0.003 eV/Å, and found its force constants by perturbation theory, at 500 eV and Γ. They were interpolated to 4×4×4 wavevectors, with the long-ranged forces of the Born charges. A mode's diffusivity sums its couplings to the others by the heat flux, and we gave that sum's delta function a Gaussian's standard deviation of 1 meV, which is four spacings of the lower half of the modes. The modes have Bose–Einstein statistics, and the structure is frozen at every temperature. Anharmonicity, the long free paths of sound waves, any electrons' heat and a film's interfaces are left out.", "known_error": "It usually reads low, and it failed its check on films. For about 55 bulk oxide glasses at room temperature, it gave a median 0.8 of the measured value, and 0.65 to 1.1 for eight in ten. About a quarter of those were measured as diffusivities, which we multiplied by our own heat capacities. For 19 oxide and nitride films the median was 0.8 too, but that range was 0.5 to 1.6, and it predicted the changes between one laboratory's films no better than assuming none. In–Zn and In–Ga–Zn oxides read 0.45 to 0.75, and no oxide of Hf or Zr could be checked. Other temperatures are nearly unchecked, and the cold values can be much lower still, as Si₃N₄'s was at 100 K.", "at_300_k_w_per_m_k": 0.799, "along_x_y_and_z_at_300_k_w_per_m_k": [0.82, 0.809, 0.769], "by_temperature_w_per_m_k": {"100 K": 0.438, "150 K": 0.58, "200 K": 0.679, "250 K": 0.749, "300 K": 0.799, "400 K": 0.861, "500 K": 0.895, "600 K": 0.915}}, "dielectric_response": {"method": "Perturbation theory in r²SCAN+rVV10 by our DFT code, on a shifted 2×2×2 mesh, with the ions' part from the harmonic modes at Γ. One soft mode can dominate that part in a cell.", "known_error": "These weren't themselves checked against measurements. In 356 oxide cells both constants were a median 2% above those of a method in VASP, whose static constant erred by about 25% against measured oxides. That one was 1.6 to 1.8 times too high for five of nine films with much La or Zr, and only 0.4 to 0.6 of the four highest measured constants, those of Nb₂O₅, SrTa₂O₆, LaLuO₃ and a bismuth borate.", "electronic_dielectric_constant": 4.23, "static_dielectric_constant": 14.9, "mean_born_charges_e": {"Ga": 3.02, "In": 3.42, "O": -2.06, "Sn": 4.02, "Zn": 2.16}}, "run_times": ["r²SCAN+rVV10 relaxation, perturbation theory with a field and Allen–Feldman sums in our DFT code (104 atoms): 787 s on 16 vCPUs (AMD EPYC)."]}